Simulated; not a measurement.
{"formula": "AgZnPS4", "space_group": "Pna2_1", "property": "point defect", "of": {"defect": "Co on Zn's site"}, "method": {"name": "r²SCAN supercell at one k-point, searched from several starting structures in PBEsol, corrected for its size, and set against HSE06's band edges", "program": "VASP 6.6.1, with our DFT code for the band edges and the permittivity, and pydefect 0.10.1 for the correction", "known_error": "Twenty-nine levels of Ti to Cu, nearly all in tetrahedral semiconductors, were 0.2 eV from measured ones on average, but both in gaps of over 3.5 eV were 0.8 too high; formation energies were 0.5 eV off for Schottky and Frenkel pairs, nearly all in halides, and a like calculation of neutral oxygen vacancies was 0.8 eV off."}, "notes": ["Charges from +3 to −3 were calculated, in a supercell of 56 atoms whose images lie 9.8 Å apart. There, at one mean-value k-point, away from Γ, VASP relaxed 38 defect structures with PBEsol, and then, with r²SCAN, the best at each charge that the defect held. A relaxation stops, often at its first step in the second functional, once it is predicted to gain under 4 meV more in the first or 8 meV in the second, and that gain is counted. One that runs out of steps may have up to 50 meV left. The size correction (after Kumagai and Oba) uses a static permittivity of 8.4 to 8.7 by axis.", "The remaining notes are on the crystal's structure and ground state.", "r²SCAN puts Cu's and Ag's filled d levels too high, so such a compound's gap is typically 0.6 to 1.1 eV too narrow, and can close."], "caution": "Some of these results are doubtful; see the notes after them.", "values": {"host_band_gap_eV": 3.4, "stable_charges": [1, 0, -1], "further_charges_may_be_stable": true, "transition_levels": [{"charges": "+1/0", "above_valence_band_eV": 0.29, "below_conduction_band_eV": 3.1}, {"charges": "0/-1", "above_valence_band_eV": 2.12, "below_conduction_band_eV": 1.28}], "formation_energy_with_fermi_level_at_valence_band_top_eV": {"+1": -0.21, "0": 0.08, "-1": 2.19}, "formation_energy_with_fermi_level_in_mid_gap_eV": 0.08, "growth_for_these_energies": {"favours_the_defect": "most", "chemical_potentials_from_elements_at_0_K_eV": {"Co": -1.2, "Zn": -1.98}, "in_equilibrium_with": ["solid CoS₂ from the Materials Project", "solid P₄S₁₀ from the Materials Project", "solid Ag₄P₂S₇ from the Materials Project", "solid CoPS (structure by analogy)"]}, "unpaired_electrons": {"+1": 4, "0": 3, "-1": 2}, "capture_of_a_carrier": {"charge_before": -1, "captures": "hole", "zero_phonon_line_eV": 2.11, "relaxation_energy_eV": 0.25, "mean_phonon_energy_meV": 35, "huang_rhys_factor": 7.3, "classical_barrier_to_nonradiative_capture_eV": 3.44, "emission_peak_if_radiative_eV": 1.86, "emission_width_at_300_K_eV": 0.29}}, "structure": {"cell": {"a": 12.589, "b": 7.609, "c": 6.117}, "sites": [["Ag", "4a", 0.0731, 0.2195, 0], ["Zn", "4a", 0.1589, 0.4846, 0.4966], ["P", "4a", 0.0952, 0.7314, 0.9945], ["S", "4a", 0.0624, 0.2326, 0.4133], ["S", "4a", 0.113, 0.7482, 0.3295], ["S", "4a", 0.168, 0.9465, 0.8549], ["S", "4a", 0.1696, 0.5099, 0.881]], "relaxed_in": "r²SCAN", "starting_structure": "a measured one from the Crystallography Open Database"}, "ground_state": {"method": "r²SCAN", "program": "our DFT code", "energy_above_hull_meV_per_atom": 0, "magnetic_order": "none"}, "notes_on_the_results": {"notes": ["Aligned by the mean electrostatic potential, HSE06's valence-band top lies 0.48 eV below r²SCAN's, and its conduction-band bottom 0.27 eV above r²SCAN's, whose gap is 2.64 eV with the supercell's settings. Unless it is said below, a deep level stays put while those edges move, so its depth changes by that edge's shift.", "At a charge of +1, with four unpaired electrons and 71% of the atoms' spin on one Co, it has 4 S at 2.22 to 2.27 Å, where Zn had 4 S at 2.32 to 2.36 Å. At a charge of 0, with three unpaired electrons and 87% of the atoms' spin on one Co, it has 4 S at 2.26 to 2.32 Å, where Zn had 4 S at 2.32 to 2.36 Å. At a charge of −1, with two unpaired electrons and 94% of the atoms' spin on one Co, it has 4 S at 2.24 to 2.30 Å, where Zn had 4 S at 2.32 to 2.36 Å. At a charge of −2, with three unpaired electrons and 70% of the atoms' spin on one Co, it has 4 S at 2.25 to 2.32 Å, where Zn had 4 S at 2.32 to 2.36 Å. At a charge of −3, with four unpaired electrons and 56% of the atoms' spin on one Co, it has 4 S at 2.24 to 2.31 Å, where Zn had 4 S at 2.32 to 2.36 Å.", "At a charge of −1 the defect can capture a hole from the valence-band top, which frees 2.11 eV. The atoms then move, by 2.6 amu^½ Å in mass-weighted distance, and give 0.25 eV to phonons, so the emission peaks at 1.86 eV. Of that relaxation, 0.09 eV is the correction for the cell's size, mostly for the ions' polarisation beyond it. The motion and its forces are only those within the cell. By the forces that set off that motion, the phonons' mean energy is 35 meV, and so the Huang–Rhys factor is 7.3. That makes the band 0.22 eV wide at half its height in the cold, and 0.29 eV at 300 K. The two states' parabolas cross 3.4 eV up, which is the classical barrier to capture without light. Any error in HSE06's gap passes into these energies. Stiff modes rule the phonons' mean energy, so the Huang–Rhys factor is a lower bound. This isn't the light of a transition within Co's own d or f shells, which wasn't calculated. In our tests in GaN, this method's emission peaks were 0.15 to 0.9 eV too low.", "Where Co has a partly filled d or f shell, its levels are less sure, since r²SCAN misplaces such a shell. At a charge of +3 a state with four unpaired electrons lay lowest in PBEsol, but had some of its charge in a band. So the one that was kept, with no unpaired electrons, may be an excited state, and that charge more stable than it seems.", "At a charge of −2, but for the move of the conduction-band bottom to HSE06's, electrons are bound hardly more deeply than in the perfect crystal, if at all, and may lie on the host. So that charge isn't counted. At a charge of −3, but for the move of the conduction-band bottom to HSE06's, electrons are bound hardly more deeply than in the perfect crystal, if at all, and may lie on the host. So that charge isn't counted. Whether a charge more negative than −1 is stable isn't known, since that turns on an energy that this method can't give.", "These numbers aren't settled, and are only for information. With the Fermi level at the valence-band top, the formation energy came out at 5.44 eV at a charge of −2 and 8.77 eV at −3. Counted from the valence-band top, the runs put the level (−1/−2) at 3.24 eV and the level (−2/−3) at 3.33 eV.", "With the Fermi level at the valence-band top, the formation energy is 0.98 eV at a charge of +3. By these runs that charge is never stable, and in a larger cell the defect may not keep it.", "With the Fermi level less than 0.21 eV above the valence-band top, or less than 1.20 eV below the conduction-band bottom, its energy is below zero, so it would form until it had pushed the Fermi level back.", "The level (+1/0) lies inside r²SCAN's own valence band, and would leave the gap if it moved with that edge to HSE06's. Only the nearest neighbours are listed, so longer bonds may be left out. HSE06 often makes so wide a gap too narrow, by a few tenths of an eV or, in the widest, by over 2 eV, so levels may lie further from one edge or both than is given, and one just inside the true gap may be missed. The edges' error also passes into the formation energies of charged states, and of those with a shallow or localised carrier."]}, "run_times": {"this_property": ["Our DFT code, r²SCAN single point (28 atoms, 18 k-points): 26 s on 4 vCPUs (AMD EPYC).", "Our DFT code, HSE06 single point with band energies (28 atoms, 18 k-points, bands at 5 k-points): 3.5 min on 32 vCPUs (AMD EPYC).", "Our DFT code, r²SCAN single point with band energies (28 atoms, 32 k-points, bands at 4 k-points): 37 s on 4 vCPUs (AMD EPYC).", "Our DFT code, r²SCAN DFPT Γ-point phonons, permittivity and Born charges with their ground state (28 atoms, 36 k-points, further k-points of its own for the field's response): 5.1 min on 16 vCPUs (AMD EPYC).", "pydefect, finite-size charge corrections, 46 runs: 2 to 3 s each on 4 vCPUs, summing to 98 s.", "Its runs, timed or not, include those on the perfect crystal, and any on an element, but not those behind its hull of competing phases."]}}